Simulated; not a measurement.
{"formula": "Sc2AgAl3", "space_group": "Fmmm", "property": "magnetic moments under pressure", "method": {"name": "r²SCAN, from cells of slightly less and more volume with the shape and atoms relaxed, at 0 K", "program": "dft", "known_error": "In our tests of r²SCAN on three strongly magnetic metals, the net moment's fall with pressure was within 12% of the measured one in two of them, but three times too small in YFe₂, and in 29 crystals whose d ln m/d ln V was 1 or more, another meta-GGA found no magnetic order in half, and typically differed by a factor of two in the rest."}, "caution": "The crystal's structure or ground state is in some doubt; see the notes after the results.", "structure": {"cell": {"a": 6.386, "b": 8.957, "c": 15.566}, "sites": [["Sc", "8f", 0.25, 0.25, 0.25], ["Sc", "8g", 0.2484, 0, 0], ["Ag", "8i", 0, 0, 0.3327], ["Al", "8i", 0, 0, 0.1666], ["Al", "16m", 0, 0.248, 0.4166]], "relaxed_in": "r²SCAN", "starting_structure": "a calculated one from the Alexandria database"}, "values": {"log_moment_slope_with_log_volume": -1.13, "hydrostatic_bulk_modulus_GPa": 87.1}, "ground_state": {"method": "r²SCAN", "program": "dft", "energy_above_hull_meV_per_atom": 28, "magnetic_order": "ferromagnetic", "kind_of_order_is_decided_in_this_method": false}, "notes_on_the_results": {"notes": ["With 2% less and more volume (steps of 0.02 in ln V), and the shape and atoms relaxed, in the same magnetic order, the pressure changes by +1.82 and −1.67 GPa, which is a bulk modulus of 87.1 GPa. Each 1% of volume changes a by 0.52%, b by 0.24% and c by 0.24%.", "The integral of the spin density's size, which is 0.05 μB per atom, changes by +1.79% when squeezed and by −2.71% when stretched, so d ln m/d ln V is −1.13. The net moment changes by +0.006 and −0.009 μB per formula unit.", "The remaining notes are on the crystal's structure and ground state.", "The crystal lies 28 meV per atom above another structure of this formula, one from our own calculations in space group P6_3/mmc.", "The magnetic order is undecided, since the lowest states are too close to rank with confidence. DFT often gives a metal weak moments that the real one lacks, so this one's may not be real."]}, "run_times": {"this_property": ["r²SCAN relaxation in a fixed cell, 6 runs (12 atoms, 384 k-points, spin-polarised): from 18 s to 72 s (both of those: 3 steps) on 16 vCPUs, summing to 4.0 min."]}}